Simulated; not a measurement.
{"formula": "Sr2IrO4", "space_group": "I4_1/acd", "property": "surface energy and work function", "of": {"face": "(1 0 3)", "termination": "SrO (out of Sr2IrO2), with O at 0.17 Å, SrIrO (out of Sr2IrO2) at 1.13 Å, O at 1.32 Å, O at 1.98 Å, Sr2IrO2 at 2.23 Å, O at 2.48 Å, O at 3.13 Å, Sr2IrO2 at 3.38 Å and O at 3.63 Å beneath it as cut"}, "method": {"name": "r²SCAN on a slab", "program": "dft", "known_error": "In our r²SCAN tests on four faces of Fe and Ni, work functions were 0.25 to 1.0 eV too low, and Fe's mean surface energy matched measurement; other magnets' are untested."}, "notes": ["The slab was started in the crystal's magnetic order, and no other was tried at the face.", "The surface stress is rough: in our test on one face of a metal, it went from 0.8 to 1.9 N/m with the mesh and the thickness.", "The moments are sizes, for each element's outermost atoms, however deep those lie. Each is within a sphere whose radius is about 0.4 of its atom's shortest bond, so a change in that bond at the face changes the value by that alone.", "The cut isn't flat, but goes round some atoms.", "The cut breaks 16.7 Sr–O (2.48 to 2.74 Å) and 4.8 Ir–O (1.98 Å) bonds per nm², for the two new faces together.", "The slab is bare and stoichiometric. A learned potential (PET-OMat) chose its cut and starting positions, from which r²SCAN relaxed it. A reconstruction may have been missed, and no other thickness was tried.", "The values leave out spin–orbit coupling.", "The remaining notes are on the crystal's structure and ground state.", "Without a U, r²SCAN can turn an insulating oxide or halide with moments into a metal.", "The magnetic orders were compared without spin–orbit coupling, which is strong on Ir, and can change which is lowest.", "r²SCAN can give a metal moments that are too large, or that the real one lacks, and can choose the wrong order."], "caution": "The crystal's structure or ground state is in some doubt; see the notes after the results.", "values": {"surface_energy_J_per_m2": 1.29, "work_function_eV": 3.21, "tensile_surface_stress_averaged_over_directions_N_per_m": 0.9, "outer_atoms_move_out_from_slab_middle_A": {"Sr": -0.09, "O": -0.17}, "moment_within_spheres_of_topmost_atoms_μB": {"Ir": 0.5}, "their_moment_within_spheres_in_the_crystal_μB": {"Ir": 0.47}}, "structure": {"origin_choice": 2, "cell": {"a": 5.473, "c": 25.933}, "sites": [["Sr", "16d", 0, 0.25, 0.0503], ["Ir", "8a", 0, 0.25, 0.375], ["O", "16d", 0, 0.25, 0.2952], ["O", "16f", 0.1958, 0.4458, 0.125]], "relaxed_in": "r²SCAN", "starting_structure": "a measured one from the Crystallography Open Database", "slab": {"atoms": 84, "thickness_A": 13.9, "surface_cell": {"a": 5.47, "b": 15.59, "gamma": 100.1}}}, "ground_state": {"method": "r²SCAN", "program": "dft", "energy_above_hull_meV_per_atom": 7, "magnetic_order": "ferromagnetic", "kind_of_order_is_decided_in_this_method": false}, "notes_on_the_results": {"notes": ["The remaining notes are on the crystal's structure and ground state.", "The magnetic order is undecided, since the lowest states are too close to rank with confidence.", "The Ir ions lie on a symmetry axis and, by a rough count from the net moment, may have their d level partly filled. Uniform strains that split it led to no clearly lower state, but no run started from a Jahn–Teller distortion that alternates from ion to ion. So r²SCAN could have missed a gap that needs such a distortion, or an order of the orbitals or charges.", "The ground state's Fermi level lies about 0.7 eV below a gap of about 0.8 eV, with 4 holes between them for every 28 atoms.", "Spin–orbit coupling takes the ground state's largest spin moment from 0.45 to 0.09 μB."]}, "run_times": {"this_property": ["The learned potential PET-OMat, first guess at the structure, which DFT may not use (28 atoms): 11 s on 4 vCPUs (AMD EPYC).", "The learned potential PET-OMat, screening and relaxations of candidate slabs, 4 runs: from 92 s (at most 96 atoms, 1 face) to 6.3 min (at most 160 atoms, 7 faces) on 16 vCPUs (AMD EPYC), summing to 14 min.", "r²SCAN relaxation in a fixed cell, 5 runs (spin-polarised, cell with vacuum): from 3.3 min (28 atoms, 49 k-points, 5 steps) to 2.1 h (84 atoms, 21 k-points, 9 steps) on 16 vCPUs, summing to 4.5 h.", "r²SCAN single point, 5 runs (spin-polarised): from 2.1 min (28 atoms, 500 k-points) to 10 min (56 atoms, 40 k-points, cell with vacuum) on 16 vCPUs, summing to 28 min.", "r²SCAN single point, 2 runs (84 atoms, 40 k-points, spin-polarised, cell with vacuum): 19 to 24 min each on 32 vCPUs.", "r²SCAN single point with band energies (56 atoms, 40 k-points, bands at 22 k-points, spin-polarised, cell with vacuum): 16 min on 16 vCPUs (AMD EPYC).", "Together these used 111 vCPU-hours.", "These runs were for 4 cuts of its faces together."]}}